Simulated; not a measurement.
{"property": "core-level binding energies and their shifts (XPS)", "surface": "bare Mo(110)", "species": "SiH2 (silylene), after a reaction on the surface. It is split into SiH (bonded to the surface's Mo) and H (bonded to the surface's Mo). Within the adsorbate 1 Si–H bond opened.", "structure_from": "r²SCAN+rVV10 in our DFT code relaxed it, after a search with a learned potential. That search was for the whole adsorbate and met this product on the way, so other products may lie lower, and the barrier to it wasn't calculated. In that functional it lies at -5.05 eV from the clean slab and the free adsorbate.", "series": ["Core levels of the products of the adsorption of SiHx on bare Mo(110), changing the number of H", "Core levels of the products of the adsorption of SiH2 on the close-packed faces of bare metals, changing the metal", "Core levels of the products of the adsorption of SiH2 on the metals, nitrides and oxides that meet in selective deposition, changing the surface"], "slab": "The slab was cut from the bulk crystal, with 4 atomic layers. The lowest 2 are held at the bulk's places. Here its cell has 64 Mo, Si and 2 H in all, on 1.12 nm², which makes 0.89 of the added species per nm².", "definition": "A binding energy is the energy that takes one electron out of that atom's core shell, with the other electrons relaxed and the nuclei held, as in the main line of an X-ray photoelectron spectrum (XPS). It counts from the Fermi level. For a shift from a gas, the clean face's work function is added. A shift is this line less the other, so that a positive one is a higher binding energy. Its initial-state part is the change in the depth of the shell's Kohn–Sham level without a hole, and its final-state part is the rest, which is negative where the hole is better screened. Satellites, multiplets and vibrations are left out.", "method": "Plane-wave PAW DFT in VASP 6.6.1, in r²SCAN, RPBE and PBEsol, all on that one structure, with a cutoff of 450 eV, real-space projectors, Gaussian smearing of 0.15 eV, a Γ-centred 3×3 mesh, and the Coulomb kernel cut off across the vacuum. The PAW files are Mo_sv, Si_GW and H. Each energy is the difference of two self-consistent total energies, with and without the hole (ΔSCF). The hole is spherical and has no spin, and the rest of the core is frozen. The runs have no spin. The electron goes to the Fermi level. Our own classical correction, for a charge and its mirror image with the calculated dipole, takes out the repulsion of the hole's periodic images. Charges are Bader's, from critic2, and count the hole's own. They're only a rough guide to a shift, since a hole makes its atom's basin swell, and the border between two atoms of one element moves easily. So a species' gain of Bader electrons overstates what the hole draws from the slab, most of all where its atom is bonded to the surface. A bond here is a distance within about 0.4 Å of the sum of two covalent radii. For H that is 0.3 Å, so a line's fragment may be named without an H that bridges to the surface.", "scale": "The calculation gives only differences, so each functional is made to match one measured line of each element, which no shift depends on: Si 2p3/2 at 107.1 eV in SiH4 gas (our estimate from the 107.3 eV that Ozaki et al., 2016 give for Si 2p, which we take for the doublet's centre); Mo 3d5/2 at 227.9 eV from the Fermi level in molybdenum (as given by the X-Ray Data Booklet).", "known_errors": "Our lab check was on faces of metals, clean and with atoms or small molecules. r²SCAN missed 19 measured shifts of the substrate's own top atoms by 0.07 eV on average, or 20% of their mean size (RPBE by 0.06 eV and PBEsol by 0.06 eV), and by 0.1 at most, and had the right sign in 15 of the 15 of 0.2 eV or more. It missed 34 binding energies by 0.20 eV on average, or 0.05% (RPBE by 0.26 eV and PBEsol by 0.27 eV), and by 0.7 at most. In a change of those from one species or surface to another it missed by 0.29 eV, or 23% of the changes' mean size. That met our own marks. It had no case like this one, with such a species on this sort of substrate, so these values' errors may be larger. On the molecules by which we chose the PAW files, r²SCAN's shifts differed on average from those of all-electron PySCF, whose whole core relaxes, by 0.18 eV for Si (7%; 6 molecules; 0.11 eV in the final-state part alone) and 0.17 eV for Mo (3%; 4 molecules; 0.04 eV in the final-state part alone). In tests on Al, Cu or Ru, a line moved by 0.02 eV on average and 0.07 at most with the holes twice as far apart, at the same coverage (6 holes, in PBEsol); by 0.01 eV on average and 0.02 at most with a finer k-mesh (6 holes, in PBEsol); by 0.04 eV on average and 0.14 at most with a cutoff of 600 eV and exact projectors (6 holes, in r²SCAN). At the top of a tall species the holes' distance moved one by 0.11 eV. No thicker slab of a metal was tested. No shift of a surface species from a free molecule was checked against measurements, and such a one also has the error of the face's vacuum level. The lines are for this coverage, and include the field of the species in the other cells. In three PBEsol tests outside metals, a quarter of the coverage moved a line by 0.14 to 0.37 eV, or 14 to 27% of the species' change to the vacuum level. A line also depends on its structure: bonds 0.02 Å shorter moved one molecule's Hf 4f by 0.22 eV.", "substrate": {"about": "Its own lines are of a hole in a supercell of 64 atoms of the bulk crystal, at the slab's calculated lattice. The scales' crystals have lattices of their own, so even a pure metal's line can differ a little from the one that sets its scale.", "binding_energy_eV": {"Mo 3d5/2": {"r²SCAN": 227.9, "RPBE": 227.9, "PBEsol": 227.9}}, "clean_face's_work_function_eV": {"r²SCAN": 4.63, "RPBE": 4.45, "PBEsol": 4.74}, "work_function_with_the_species_in_r²SCAN_eV": 4.66}, "lines": [{"line": "Si 2p3/2", "atom": "Si1", "which_is": "Si in SiH, bonded to H, and to 4 Mo of the surface", "atoms_like_it_with_itself": 1, "bond_lengths_ang": {"H": [1.49], "surface Mo": [2.43, 2.49, 2.67, 2.92]}, "height_over_the_clean_face's_outermost_heavy_atom_ang": 1.8, "binding_energy_eV": {"r²SCAN": 98.63, "RPBE": 98.74, "PBEsol": 98.86}, "shifts": [{"from": "free SiH2's Si bonded to 2 H", "eV": {"r²SCAN": -5.02, "RPBE": -5.11, "PBEsol": -4.82}, "initial-state_part_in_r²SCAN_eV": -0.47, "final-state_part_in_r²SCAN_eV": -4.55}], "in_r²SCAN": {"bader_charge_without_and_with_the_hole_e": [0.34, -0.38], "species'_gain_of_bader_electrons_with_the_hole": 1.37, "correction_for_the_hole's_images_already_included_eV": 0.0}}, {"line": "Mo 3d5/2", "atom": "Mo2", "which_is": "surface Mo bonded to H and 10 Mo, and to Si of the species", "atoms_like_it_with_itself": 2, "bond_lengths_ang": {"H": [1.93], "Mo": "2.68 to 3.30", "species Si": [2.49]}, "height_over_the_clean_face's_outermost_heavy_atom_ang": 0.0, "binding_energy_eV": {"r²SCAN": 227.73, "RPBE": 227.71, "PBEsol": 227.7}, "shifts": [{"from": "the substrate's own line", "eV": {"r²SCAN": -0.17, "RPBE": -0.18, "PBEsol": -0.2}, "initial-state_part_in_r²SCAN_eV": -0.13, "final-state_part_in_r²SCAN_eV": -0.04}], "in_r²SCAN": {"bader_charge_without_and_with_the_hole_e": [0.13, -0.35], "range_of_the_like_atoms'_initial-state_shifts_from_this_one_eV": [0.0, 0.25], "correction_for_the_hole's_images_already_included_eV": 0.0}}, {"line": "Mo 3d5/2", "atom": "Mo3", "which_is": "surface Mo bonded to H and 10 Mo", "atoms_like_it_with_itself": 1, "bond_lengths_ang": {"H": [1.96], "Mo": "2.66 to 3.17"}, "height_over_the_clean_face's_outermost_heavy_atom_ang": 0.0, "binding_energy_eV": {"r²SCAN": 227.72, "RPBE": 227.7, "PBEsol": 227.7}, "shifts": [{"from": "the substrate's own line", "eV": {"r²SCAN": -0.17, "RPBE": -0.19, "PBEsol": -0.2}, "initial-state_part_in_r²SCAN_eV": -0.06, "final-state_part_in_r²SCAN_eV": -0.11}], "in_r²SCAN": {"bader_charge_without_and_with_the_hole_e": [0.08, -0.36], "correction_for_the_hole's_images_already_included_eV": 0.0}}, {"line": "Mo 3d5/2", "atom": "Mo4", "which_is": "surface Mo bonded to 10 Mo, and to Si of the species", "atoms_like_it_with_itself": 2, "bond_lengths_ang": {"Mo": "2.64 to 3.30", "species Si": [2.43]}, "height_over_the_clean_face's_outermost_heavy_atom_ang": 0.0, "binding_energy_eV": {"r²SCAN": 227.59, "RPBE": 227.58, "PBEsol": 227.57}, "shifts": [{"from": "the substrate's own line", "eV": {"r²SCAN": -0.31, "RPBE": -0.31, "PBEsol": -0.32}, "initial-state_part_in_r²SCAN_eV": -0.26, "final-state_part_in_r²SCAN_eV": -0.05}], "in_r²SCAN": {"bader_charge_without_and_with_the_hole_e": [-0.02, -0.51], "range_of_the_like_atoms'_initial-state_shifts_from_this_one_eV": [0.0, 0.22], "correction_for_the_hole's_images_already_included_eV": 0.0}}], "agreement_of_the_functionals": {"shifts_whose_sign_they_agree_on": 4, "shifts_whose_sign_they_disagree_on": 0, "their_mean_span": "0.09 eV, or 6% of the shifts' mean size"}, "clean_face's_top_atoms'_binding_energies_in_r²SCAN_eV": ["Mo bonded to 10 Mo, 0.0 Å deep: 227.71", "Mo bonded to 14 Mo, 2.1 Å deep: 228.03"], "structure": {"about": "In Å, with z along the outward normal. The atoms with lines are numbered, and the rest of the species and the slab's nearest atoms follow.", "cell_ang": [[10.891, 0.0, 0.0], [-3.63, 10.268, 0.0], [0.0, 0.0, 20.0]], "atoms": ["Si1 0.00 0.00 0.00", "Mo2 -1.15 -1.30 -1.79", "Mo3 -3.87 -1.24 -1.82", "Mo4 0.75 1.39 -1.85", "H -0.19 0.02 1.48", "H -2.47 -0.43 -0.70", "Mo 1.63 2.63 -4.00", "Mo -4.76 -2.53 -3.97", "Mo -2.92 0.03 -3.95", "Mo 1.60 -1.25 -1.73", "Mo -2.04 -2.55 -3.99", "Mo -0.22 3.89 -1.82", "Mo -0.20 0.03 -3.96", "Mo 3.44 1.31 -1.82", "Mo -0.19 -3.82 -1.82", "Mo -6.57 -1.24 -1.82", "Mo -4.74 1.33 -1.83", "Mo -1.98 1.30 -1.71", "Mo -2.91 -3.82 -1.85", "Mo -1.11 2.60 -3.95", "Mo 2.52 3.89 -1.85", "Mo 2.53 0.04 -3.96", "Mo -5.65 0.04 -3.97", "Mo 0.70 -2.53 -3.95", "Mo -5.65 -3.80 -1.84"]}, "run_times": ["the ground state of a slab in VASP, in PBEsol and then RPBE and then r²SCAN (67 atoms): 3,350 s on 16 vCPUs (AMD EPYC).", "a core hole of a slab in VASP, in PBEsol and then RPBE and then r²SCAN, 4 runs (67 atoms): 1,981 to 5,415 s each on 16 vCPUs (AMD EPYC)."]}